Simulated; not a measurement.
{"formula": "La2Rh4ZnGe3", "space_group": "P-4m2", "property": "electric field gradients and quadrupole couplings", "method": {"name": "r²SCAN", "program": "dft", "known_error": "In our tests on 74 crystals, 83 quadrupole couplings of various elements lay typically 10% from the measured ones, and within 25% four times in five, though small ones can be far off."}, "notes": ["The gradients are for atoms at rest. Vzz is the tensor's principal value of largest size. A coupling is the size of eQVzz/h, for the isotope's tabulated quadrupole moment Q (Stone, IAEA, INDC(NDS)-0833, 2021). A site's number counts its element's sites in the structure's order."], "values": {"sites": {"La": {"Vzz_1e21_V_per_m2": -3.45, "asymmetry": 0.38, "Vzz_axis": "at right angles to c", "isotope": "139La", "quadrupole_coupling_size_MHz": 17.2, "highest_NQR_line_MHz": 3.63}, "Rh1": {"Vzz_1e21_V_per_m2": 1.0, "asymmetry": 0.0}, "Rh2": {"Vzz_1e21_V_per_m2": 1.47, "asymmetry": 0.0}, "Rh3": {"Vzz_1e21_V_per_m2": 7.56, "asymmetry": 0.11}, "Zn": {"Vzz_1e21_V_per_m2": 1.71, "asymmetry": 0.0, "isotope": "67Zn", "quadrupole_coupling_size_MHz": 5.04, "highest_NQR_line_MHz": 1.51}, "Ge1": {"Vzz_1e21_V_per_m2": -4.78, "asymmetry": 0.0, "isotope": "73Ge", "quadrupole_coupling_size_MHz": 22.6, "highest_NQR_line_MHz": 3.77}, "Ge2": {"Vzz_1e21_V_per_m2": -4.6, "asymmetry": 0.21, "isotope": "73Ge", "quadrupole_coupling_size_MHz": 21.8, "highest_NQR_line_MHz": 3.62}}}, "structure": {"cell": {"a": 4.256, "c": 10.223}, "sites": [["La", "2g", 0, 0.5, 0.2542], ["Rh", "1a", 0, 0, 0], ["Rh", "1b", 0.5, 0.5, 0], ["Rh", "2g", 0, 0.5, 0.6314], ["Zn", "1c", 0.5, 0.5, 0.5], ["Ge", "1d", 0, 0, 0.5], ["Ge", "2g", 0, 0.5, 0.8734]], "relaxed_in": "r²SCAN", "starting_structure": "a calculated one from the Alexandria database"}, "ground_state": {"method": "r²SCAN", "program": "dft", "energy_above_hull_meV_per_atom": 1, "magnetic_order": "none"}, "notes_on_the_results": {"notes": ["At Rh1, Rh2, Rh3, Zn, Ge1 and Ge2, a coarser mesh of k-points may change the gradient by up to a quarter, or by 0.04 × 10²¹ V/m² where it is small."]}, "run_times": {"this_property": ["r²SCAN single point with electric field gradients (10 atoms, 2,250 k-points): 41 s on 16 vCPUs (AMD EPYC).", "r²SCAN single point with electric field gradients (10 atoms, 968 k-points): 57 s on 4 vCPUs (AMD EPYC).", "Together these used 15 vCPU-minutes."]}}